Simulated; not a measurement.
{"formula": "Ru2GaSn", "space_group": "Fm-3m", "property": "plasma frequency and Fermi velocity", "method": {"name": "r²SCAN", "program": "The DFT code and BoltzTraP2 26.3.1", "known_error": "In our tests on 28 metals, its plasma frequencies missed the measured ones by 13% in the median and were mostly too high, most of all in the magnets Fe and FeSn, at 1.7 and 2.6 times the measured."}, "notes": ["BoltzTraP2 interpolated the bands from 1903 irreducible k-points. The sums over the Fermi surface are at 300 K, without spin–orbit coupling. The plasma frequency is Drude's, unscreened. All electrons are taken to have one mean free path λ, which isn't calculated. Correlations that make electrons heavier are left out."], "values": {"plasma_frequency_eV": 6.27, "rms_fermi_velocity_1e5_m_per_s": 8.87, "resistivity_times_mean_free_path_1e-16_ohm_m2": 11.3}, "structure": {"cell": {"a": 6.209}, "sites": [["Ru", "8c", 0.25, 0.25, 0.25], ["Ga", "4a", 0, 0, 0], ["Sn", "4b", 0.5, 0.5, 0.5]], "relaxed_in": "r²SCAN", "starting_structure": "a calculated one from the Alexandria database"}, "ground_state": {"method": "r²SCAN", "program": "dft", "energy_above_hull_meV_per_atom": 20, "magnetic_order": "none"}, "notes_on_the_results": {"notes": ["On their own k-mesh, these sums have 0.29 states per eV and atom at the Fermi level."]}, "run_times": {"this_property": ["r²SCAN single point with band energies, 8 runs (4 atoms, 9×9×9 k-mesh): from 6 s (bands at 56 k-points) to 14 s (bands at 320 k-points) on 4 vCPUs (Intel Xeon), summing to 80 s.", "r²SCAN single point with band energies (4 atoms, 9×9×9 k-mesh, bands at 1,903 k-points): 11 s on 16 vCPUs (Intel Xeon).", "BoltzTraP2, band interpolation and Boltzmann transport, 5 runs (4 atoms, 5 bands): from 8 s (56 irreducible k-points) to 46 s (1,903 irreducible k-points) on 4 vCPUs (AMD EPYC), summing to 86 s.", "Together these used 14 vCPU-minutes."]}}